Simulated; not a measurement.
{"material": "amorphous Hf₅₂Ti₄₈ oxide", "nominal_atomic_percent": {"Hf": 17.33, "O": 66.67, "Ti": 16.0}, "how_its_cells_were_made": "The learned potential PET-MAD-S 1.6 cooled 6 melts of about 100 atoms (starting temperature 3800 to 4100 K) at 85 to 91 K/ps, with its pressure corrected to DFT's, to 45% of their starting temperature, and then to 300 K in a few ps. VASP, in r²SCAN+rVV10 without spin, then relaxed each glass's atoms and volume at 0 K. Springs kept the hot anions from pairing. So fast a quench leaves more disorder than a real glass has, and the composition may really crystallise or unmix.", "cell": "Number 1 of 6. One cell's values scatter about the glass's.", "atoms_in_the_cell": {"Hf": 17, "O": 66, "Ti": 16}, "structure": {"method": "A learned potential's quench, last relaxed in r²SCAN+rVV10 by our DFT code.", "cubic_cell_side_angstrom": 10.442, "positions_angstrom": {"Hf": [[3.41, 2.83, 5.1], [2.77, 2.96, 8.27], [9.38, 2.47, 2.53], [1.45, 0.12, 3.6], [8.62, 5.03, 4.71], [4.75, 0.79, 10.11], [8.69, 8.99, 8.11], [1.34, 0.24, 10.09], [9.78, 2.99, 9.87], [4.47, 5.52, 0.17], [7.24, 2.84, 7.96], [1.65, 10.08, 6.78], [1.95, 5.34, 5.93], [10.06, 2.63, 6.06], [2.58, 2.6, 1.62], [2.35, 7.63, 9.13], [10.27, 5.62, 8.3]], "O": [[3.63, 4.32, 9.43], [9.06, 8.9, 10.32], [3.88, 6.61, 5.62], [2.62, 1.88, 3.53], [8.99, 7.03, 4.67], [9.24, 2.21, 7.91], [2.63, 9.36, 5.0], [10.05, 0.67, 3.06], [1.64, 6.44, 7.56], [6.59, 2.35, 9.91], [7.99, 3.56, 5.99], [0.75, 6.37, 2.05], [3.17, 4.58, 1.63], [0.57, 3.02, 1.32], [3.44, 1.11, 6.18], [9.24, 7.89, 2.28], [10.27, 4.9, 6.31], [3.02, 8.95, 7.76], [5.35, 10.0, 8.54], [5.92, 4.47, 1.42], [6.87, 8.03, 8.74], [1.42, 8.75, 2.68], [8.47, 3.65, 0.88], [0.08, 9.15, 4.71], [6.48, 1.51, 6.61], [8.55, 4.44, 8.7], [3.47, 7.24, 3.06], [5.74, 8.3, 3.86], [0.69, 0.97, 5.51], [0.86, 3.84, 8.94], [4.26, 6.96, 8.9], [4.07, 9.71, 2.63], [8.32, 9.56, 6.27], [6.68, 7.08, 1.76], [1.23, 8.73, 0.17], [6.65, 5.78, 4.67], [1.67, 3.22, 6.35], [8.87, 6.94, 7.75], [10.0, 3.55, 4.13], [7.83, 1.3, 1.68], [3.17, 7.08, 0.63], [6.22, 4.54, 7.53], [6.2, 10.08, 0.85], [5.06, 9.2, 6.19], [5.32, 3.47, 5.0], [2.79, 1.88, 10.18], [0.78, 6.49, 9.83], [6.4, 5.72, 9.91], [4.53, 1.86, 8.35], [1.31, 6.52, 4.47], [8.58, 1.46, 4.96], [8.36, 5.54, 2.77], [5.86, 0.93, 3.96], [9.93, 1.04, 10.39], [7.81, 0.21, 8.98], [1.84, 0.56, 1.59], [1.66, 1.09, 8.21], [2.67, 4.49, 4.13], [7.46, 3.16, 3.27], [6.09, 6.82, 6.91], [7.72, 9.41, 3.4], [3.69, 4.31, 6.69], [3.4, 9.72, 10.37], [8.88, 6.29, 0.02], [0.3, 9.25, 8.04], [4.79, 1.99, 1.42]], "Ti": [[7.41, 7.37, 3.37], [7.19, 6.13, 8.34], [6.81, 2.31, 4.74], [5.01, 0.49, 6.97], [10.15, 7.46, 0.69], [2.35, 5.83, 2.8], [7.59, 5.54, 1.11], [5.92, 9.97, 2.78], [2.91, 8.7, 1.57], [8.9, 10.11, 4.66], [6.52, 2.73, 1.31], [0.06, 7.6, 3.63], [4.05, 8.2, 4.68], [5.35, 5.32, 6.0], [8.09, 10.42, 0.25], [5.17, 8.22, 7.88]]}}, "density": {"method": "The volume that VASP's r²SCAN+rVV10 gave after the learned potential's quench.", "known_error": "It was 4% from the measured density (root mean square) in 45 oxide glasses and dense films.", "g_per_cm3": 7.08}, "thermal_conductivity": {"method": "Calculated by the harmonic theory of Allen and Feldman, in r²SCAN+rVV10 without spin, by our plane-wave PAW DFT code. That relaxed the cell's atoms again at its volume, to 0.003 eV/Å, and found its force constants by perturbation theory, at 500 eV and Γ. They were interpolated to 4×4×4 wavevectors, with the long-ranged forces of the Born charges. A mode's diffusivity sums its couplings to the others by the heat flux, and we gave that sum's delta function a Gaussian's standard deviation of 1.2 meV, which is four spacings of the lower half of the modes. The modes have Bose–Einstein statistics, and the structure is frozen at every temperature. Anharmonicity, the long free paths of sound waves, any electrons' heat and a film's interfaces are left out.", "known_error": "It usually reads low, and it failed its check on films. For about 55 bulk oxide glasses at room temperature, it gave a median 0.8 of the measured value, and 0.65 to 1.1 for eight in ten. About a quarter of those were measured as diffusivities, which we multiplied by our own heat capacities. For 19 oxide and nitride films the median was 0.8 too, but that range was 0.5 to 1.6, and it predicted the changes between one laboratory's films no better than assuming none. In–Zn and In–Ga–Zn oxides read 0.45 to 0.75, and no oxide of Hf or Zr could be checked. Other temperatures are nearly unchecked, and the cold values can be much lower still, as Si₃N₄'s was at 100 K.", "at_300_k_w_per_m_k": 0.968, "along_x_y_and_z_at_300_k_w_per_m_k": [0.955, 1.0, 0.946], "by_temperature_w_per_m_k": {"100 K": 0.421, "150 K": 0.622, "200 K": 0.775, "250 K": 0.887, "300 K": 0.968, "400 K": 1.07, "500 K": 1.13, "600 K": 1.16}}, "dielectric_response": {"method": "Perturbation theory in r²SCAN+rVV10 by our DFT code, on a shifted 2×2×2 mesh, with the ions' part from the harmonic modes at Γ. One soft mode can dominate that part in a cell.", "known_error": "These weren't themselves checked against measurements. In 356 oxide cells both constants were a median 2% above those of a method in VASP, whose static constant erred by about 25% against measured oxides. That one was 1.6 to 1.8 times too high for five of nine films with much La or Zr, and only 0.4 to 0.6 of the four highest measured constants, those of Nb₂O₅, SrTa₂O₆, LaLuO₃ and a bismuth borate.", "electronic_dielectric_constant": 5.11, "static_dielectric_constant": 25.9, "mean_born_charges_e": {"Hf": 5.26, "O": -2.6, "Ti": 5.13}}, "run_times": ["r²SCAN+rVV10 relaxation, perturbation theory with a field and Allen–Feldman sums in our DFT code (99 atoms): 666 s on 16 vCPUs (AMD EPYC)."]}